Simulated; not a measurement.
{"property": "core-level binding energies and their shifts (XPS)", "surface": "bare Cu(111)", "species": "SiH2I2 (diiodosilane), after a reaction on the surface. It is split into H2ISi (bonded to the surface's Cu) and I (bonded to the surface's Cu). Within the adsorbate 1 I–Si bond opened.", "structure_from": "r²SCAN+rVV10 in our DFT code relaxed it, after a search with a learned potential. That search was for the whole adsorbate and met this product on the way, so other products may lie lower, and the barrier to it wasn't calculated. In that functional it lies at -2.68 eV from the clean slab and the free adsorbate.", "series": ["Core levels of the products of the adsorption of the disubstituted silanes, SiH2X2, on bare Cu(111), changing the group X", "Core levels of the products of the adsorption of SiH2I2 on the close-packed faces of bare metals, changing the metal", "Core levels of the products of the adsorption of SiH2I2 on the metals, nitrides and oxides that meet in selective deposition, changing the surface"], "slab": "The slab was cut from the bulk crystal, with 4 atomic layers. The lowest 2 are held at the bulk's places. Here its cell has 64 Cu, Si, 2 H and 2 I in all, on 0.88 nm², which makes 1.14 of the added species per nm².", "definition": "A binding energy is the energy that takes one electron out of that atom's core shell, with the other electrons relaxed and the nuclei held, as in the main line of an X-ray photoelectron spectrum (XPS). It counts from the Fermi level. For a shift from a gas, the clean face's work function is added. A shift is this line less the other, so that a positive one is a higher binding energy. Its initial-state part is the change in the depth of the shell's Kohn–Sham level without a hole, and its final-state part is the rest, which is negative where the hole is better screened. Satellites, multiplets and vibrations are left out.", "method": "Plane-wave PAW DFT in VASP 6.6.1, in r²SCAN, RPBE and PBEsol, all on that one structure, with a cutoff of 450 eV, real-space projectors, Gaussian smearing of 0.15 eV, a shifted 4×4 mesh, and the Coulomb kernel cut off across the vacuum. The PAW files are Cu, Si_GW, H and I. Each energy is the difference of two self-consistent total energies, with and without the hole (ΔSCF). The hole is spherical and has no spin, and the rest of the core is frozen. The runs have no spin. The electron goes to the Fermi level. Our own classical correction, for a charge and its mirror image with the calculated dipole, takes out the repulsion of the hole's periodic images. Charges are Bader's, from critic2, and count the hole's own. They're only a rough guide to a shift, since a hole makes its atom's basin swell, and the border between two atoms of one element moves easily. So a species' gain of Bader electrons overstates what the hole draws from the slab, most of all where its atom is bonded to the surface. A bond here is a distance within about 0.4 Å of the sum of two covalent radii. For H that is 0.3 Å, so a line's fragment may be named without an H that bridges to the surface.", "scale": "The calculation gives only differences, so each functional is made to match one measured line of each element, which no shift depends on: Si 2p3/2 at 107.1 eV in SiH4 gas (our estimate from the 107.3 eV that Ozaki et al., 2016 give for Si 2p, which we take for the doublet's centre); I 3d5/2 at 627.56 eV in HI gas (as given by Beach, 1985); Cu 2p3/2 at 932.7 eV from the Fermi level in copper (as given by the X-Ray Data Booklet).", "known_errors": "Our lab check was on faces of metals, clean and with atoms or small molecules. r²SCAN missed 19 measured shifts of the substrate's own top atoms by 0.07 eV on average, or 20% of their mean size (RPBE by 0.06 eV and PBEsol by 0.06 eV), and by 0.1 at most, and had the right sign in 15 of the 15 of 0.2 eV or more. It missed 34 binding energies by 0.20 eV on average, or 0.05% (RPBE by 0.26 eV and PBEsol by 0.27 eV), and by 0.7 at most. In a change of those from one species or surface to another it missed by 0.29 eV, or 23% of the changes' mean size. That met our own marks. It had no case like this one, with such a species on this sort of substrate, so these values' errors may be larger. On the molecules by which we chose the PAW files, r²SCAN's shifts differed on average from those of all-electron PySCF, whose whole core relaxes, by 0.18 eV for Si (7%; 6 molecules; 0.11 eV in the final-state part alone), 0.05 eV for I (1%; 3 molecules; 0.32 eV in the final-state part alone) and 0.09 eV for Cu (16%; 3 molecules; 0.10 eV in the final-state part alone). In tests on Al, Cu or Ru, a line moved by 0.02 eV on average and 0.07 at most with the holes twice as far apart, at the same coverage (6 holes, in PBEsol); by 0.01 eV on average and 0.02 at most with a finer k-mesh (6 holes, in PBEsol); by 0.04 eV on average and 0.14 at most with a cutoff of 600 eV and exact projectors (6 holes, in r²SCAN). At the top of a tall species the holes' distance moved one by 0.11 eV. No thicker slab of a metal was tested. No shift of a surface species from a free molecule was checked against measurements, and such a one also has the error of the face's vacuum level. The lines are for this coverage, and include the field of the species in the other cells. In three PBEsol tests outside metals, a quarter of the coverage moved a line by 0.14 to 0.37 eV, or 14 to 27% of the species' change to the vacuum level. A line also depends on its structure: bonds 0.02 Å shorter moved one molecule's Hf 4f by 0.22 eV.", "substrate": {"about": "Its own lines are of a hole in a supercell of 64 atoms of the bulk crystal, at the slab's calculated lattice. The scales' crystals have lattices of their own, so even a pure metal's line can differ a little from the one that sets its scale.", "binding_energy_eV": {"Cu 2p3/2": {"r²SCAN": 932.8, "RPBE": 932.81, "PBEsol": 932.81}}, "clean_face's_work_function_eV": {"r²SCAN": 4.85, "RPBE": 4.61, "PBEsol": 4.92}, "work_function_with_the_species_in_r²SCAN_eV": 4.5}, "lines": [{"line": "Si 2p3/2", "atom": "Si1", "which_is": "Si in H2ISi, bonded to 2 H and I, and to 3 Cu of the surface", "atoms_like_it_with_itself": 1, "bond_lengths_ang": {"H": [1.49, 1.49], "I": [2.79], "surface Cu": [2.37, 2.38, 2.52]}, "height_over_the_clean_face's_outermost_heavy_atom_ang": 2.0, "binding_energy_eV": {"r²SCAN": 99.89, "RPBE": 99.93, "PBEsol": 99.98}, "shifts": [{"from": "free SiH2I2's Si bonded to 2 H and 2 I", "eV": {"r²SCAN": -3.28, "RPBE": -3.3, "PBEsol": -3.06}, "initial-state_part_in_r²SCAN_eV": -0.37, "final-state_part_in_r²SCAN_eV": -2.91}], "in_r²SCAN": {"bader_charge_without_and_with_the_hole_e": [1.51, 0.55], "species'_gain_of_bader_electrons_with_the_hole": 1.23, "correction_for_the_hole's_images_already_included_eV": 0.0}}, {"line": "I 3d5/2", "atom": "I2", "which_is": "I, bonded to 3 Cu of the surface", "atoms_like_it_with_itself": 1, "bond_lengths_ang": {"surface Cu": [2.63, 2.67, 2.71]}, "height_over_the_clean_face's_outermost_heavy_atom_ang": 2.3, "binding_energy_eV": {"r²SCAN": 619.39, "RPBE": 619.46, "PBEsol": 619.45}, "shifts": [{"from": "free SiH2I2's I bonded to Si", "eV": {"r²SCAN": -2.4, "RPBE": -2.52, "PBEsol": -2.28}, "initial-state_part_in_r²SCAN_eV": 0.55, "final-state_part_in_r²SCAN_eV": -2.95}], "in_r²SCAN": {"bader_charge_without_and_with_the_hole_e": [-0.32, 0.04], "species'_gain_of_bader_electrons_with_the_hole": 0.72, "correction_for_the_hole's_images_already_included_eV": -0.01}}, {"line": "I 3d5/2", "atom": "I3", "which_is": "I in H2ISi, bonded to Si, and to 3 Cu of the surface", "atoms_like_it_with_itself": 1, "bond_lengths_ang": {"Si": [2.79], "surface Cu": [2.75, 2.78, 2.86]}, "height_over_the_clean_face's_outermost_heavy_atom_ang": 2.4, "binding_energy_eV": {"r²SCAN": 619.81, "RPBE": 619.86, "PBEsol": 619.84}, "shifts": [{"from": "free SiH2I2's I bonded to Si", "eV": {"r²SCAN": -1.97, "RPBE": -2.12, "PBEsol": -1.89}, "initial-state_part_in_r²SCAN_eV": 1.09, "final-state_part_in_r²SCAN_eV": -3.06}], "in_r²SCAN": {"bader_charge_without_and_with_the_hole_e": [-0.32, 0.03], "species'_gain_of_bader_electrons_with_the_hole": 0.78, "correction_for_the_hole's_images_already_included_eV": -0.01}}, {"line": "Cu 2p3/2", "atom": "Cu4", "which_is": "surface Cu bonded to 9 Cu, and to Si and I of the species", "atoms_like_it_with_itself": 1, "bond_lengths_ang": {"Cu": "2.49 to 2.56", "species Si": [2.38], "species I": [2.75]}, "height_over_the_clean_face's_outermost_heavy_atom_ang": 0.0, "binding_energy_eV": {"r²SCAN": 933.16, "RPBE": 933.15, "PBEsol": 933.16}, "shifts": [{"from": "the substrate's own line", "eV": {"r²SCAN": 0.36, "RPBE": 0.34, "PBEsol": 0.35}, "initial-state_part_in_r²SCAN_eV": 0.37, "final-state_part_in_r²SCAN_eV": -0.01}], "in_r²SCAN": {"bader_charge_without_and_with_the_hole_e": [-0.01, 0.52], "correction_for_the_hole's_images_already_included_eV": 0.0}}, {"line": "Cu 2p3/2", "atom": "Cu5", "which_is": "surface Cu bonded to 9 Cu, and to I of the species", "atoms_like_it_with_itself": 5, "bond_lengths_ang": {"Cu": "2.50 to 2.59", "species I": [2.67]}, "height_over_the_clean_face's_outermost_heavy_atom_ang": 0.0, "binding_energy_eV": {"r²SCAN": 932.7, "RPBE": 932.71, "PBEsol": 932.71}, "shifts": [{"from": "the substrate's own line", "eV": {"r²SCAN": -0.1, "RPBE": -0.1, "PBEsol": -0.11}, "initial-state_part_in_r²SCAN_eV": -0.21, "final-state_part_in_r²SCAN_eV": 0.11}], "in_r²SCAN": {"bader_charge_without_and_with_the_hole_e": [0.06, 0.56], "range_of_the_like_atoms'_initial-state_shifts_from_this_one_eV": [-0.13, 0.04], "correction_for_the_hole's_images_already_included_eV": 0.0}}, {"line": "Cu 2p3/2", "atom": "Cu6", "which_is": "surface Cu bonded to 9 Cu, and to Si of the species", "atoms_like_it_with_itself": 2, "bond_lengths_ang": {"Cu": "2.49 to 2.54", "species Si": [2.52]}, "height_over_the_clean_face's_outermost_heavy_atom_ang": 0.0, "binding_energy_eV": {"r²SCAN": 932.81, "RPBE": 932.81, "PBEsol": 932.81}, "shifts": [{"from": "the substrate's own line", "eV": {"r²SCAN": 0.01, "RPBE": 0.0, "PBEsol": 0.0}, "initial-state_part_in_r²SCAN_eV": -0.08, "final-state_part_in_r²SCAN_eV": 0.09}], "in_r²SCAN": {"bader_charge_without_and_with_the_hole_e": [0.01, 0.51], "range_of_the_like_atoms'_initial-state_shifts_from_this_one_eV": [0.0, 0.34], "correction_for_the_hole's_images_already_included_eV": 0.0}}], "agreement_of_the_functionals": {"shifts_whose_sign_they_agree_on": 4, "shifts_whose_sign_they_disagree_on": 0, "other_shifts_within_0.1_eV_of_zero_in_one_or_more": 2, "their_mean_span": "0.13 eV, or 9% of the shifts' mean size"}, "clean_face's_top_atoms'_binding_energies_in_r²SCAN_eV": ["Cu bonded to 9 Cu, 0.0 Å deep: 932.48", "Cu bonded to 12 Cu, 2.0 Å deep: 932.77"], "structure": {"about": "In Å, with z along the outward normal. The atoms with lines are numbered, and the rest of the species and the slab's nearest atoms follow.", "cell_ang": [[10.07, 0.0, 0.0], [-5.035, 8.721, 0.0], [0.0, 0.0, 20.0]], "atoms": ["Si1 0.00 0.00 0.00", "I2 -1.46 3.80 0.30", "I3 -0.23 -2.74 0.44", "Cu4 -0.14 -1.36 -1.94", "Cu5 -2.69 2.95 -1.91", "Cu6 -1.40 0.78 -1.94", "H -1.22 0.33 0.79", "H 1.12 0.14 0.97", "Cu 1.11 0.80 -1.94", "Cu -2.64 1.52 -3.97", "Cu -3.93 0.79 -1.97", "Cu -3.91 3.70 -3.97", "Cu -0.14 -2.83 -3.98", "Cu -1.39 -0.67 -4.00", "Cu -5.20 2.95 -1.98", "Cu 1.12 -0.67 -4.01", "Cu -0.14 1.53 -3.99", "Cu -2.69 -1.38 -2.00", "Cu 1.11 -3.57 -1.95", "Cu -1.39 3.69 -3.97", "Cu -0.12 2.97 -1.90", "Cu 2.40 -1.36 -2.00", "Cu -1.43 -3.58 -1.93", "Cu -1.39 5.20 -1.93", "Cu -5.17 1.52 -4.01", "Cu -2.65 -2.85 -3.99", "Cu -3.91 -0.66 -4.01", "Cu 2.38 -2.86 -3.98"]}, "run_times": ["the ground state of a slab in VASP, in PBEsol and then RPBE and then r²SCAN (69 atoms): 1,797 s on 16 vCPUs (AMD EPYC).", "a core hole of a slab in VASP, in PBEsol and then RPBE and then r²SCAN, 6 runs (69 atoms): 1,377 to 3,593 s each on 16 vCPUs (AMD EPYC, Intel Xeon)."]}